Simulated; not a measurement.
{"material": "I4/mcm Ni₂B(101) on I4/mmm KrF₂(101)", "family": "metals on semiconductors and insulators", "design": {"substrate": "KrF2", "film": "Ni2B", "fit": 1}, "method": "One abrupt interface between two stoichiometric slabs in vacuum, at 0 K, with the film strained to the substrate. Indices are on the axes of each space group's standard setting. Each crystal was relaxed beforehand in r²SCAN+rVV10 in VASP. The learned potential PET-MAD ranked its faces and endings, and with D3 chose the arrangement, and but for magnetic metals and some other magnets set the film's thinning and inner displacements and each slab's far face, which DFT holds as they are. r²SCAN+rVV10 in our DFT code (PAW, 480 eV, dipole correction) relaxed up to 6 Å on each side of the interface, and the same atoms of each slab alone, for up to three pairs of endings. The values are those of the pair with the highest work of separation less the cost of its two cuts, which is the potential's less what the bare slabs gain in DFT. Band edges are those of the unstrained bulk crystals in HSE06, plus any spin–orbit shift from r²SCAN in VASP, lined up by the atoms' potentials in each slab's middle, and followed to the interface along any field there.", "check_against_measurements": {"summary": "The barriers were compared with published measurements on 249 pairs, whatever face was measured and with a pair's two barriers related by its measured gap, and were 0.45 eV off for electrons and 0.53 for holes (root mean square), with the largest misses on wide gaps. Their differences between two substrates under one metal beat predicting none, though for electrons only narrowly without the gaps of over 5 eV, but those between two metals on one substrate didn't: they were 0.44 eV off against 0.38, though 70% of those measured at 0.2 eV or more had the right sign. The works were compared with those of 62 pairs, mostly from liquid drops on ceramics or glass and then raised by 28% (the median by which the solid metals' calculated surface energies exceed their liquids' measured surface tensions), and were 0.76 J/m² too high on average, most of all on nitrides, SiC and diamond, and their differences were worse than predicting none (1.04 against 0.54 J/m²). The dipole is unchecked. Where two metals' barriers were calculated to differ by 0.65 eV or more, the measured difference was typically a third of that, so a ranking of metals is the calculation's, and may not hold in real contacts. The 25 electron barriers that were calculated at 0.6 eV or less, with 1.5 eV or more for holes, were 0.5 eV too low on average. About a fifth of the library was added after this comparison: most of its magnets, ordered alloys and semimetals, every crystal of over 24 atoms, and those with Pr, Nd or a noble gas. Eleven electron barriers with those metals, seven of them Cr's, were then 0.77 eV off, or 0.43 without Cr on BN, which was 2.2 eV too low. Three more were stopped unfinished.", "properties": {"electron barrier": {"bar": "missed, with an error in a change of substrate of 0.63 eV, against a bar of 0.40 and 1.31 for predicting no change", "least_change_taken_as_resolved": "0.65 eV"}, "hole barrier": {"bar": "missed, with an error in a change of substrate of 0.80 eV, against a bar of 0.40 and 1.71 for predicting no change", "least_change_taken_as_resolved": "0.8 eV"}}, "failed": {"a barrier's change between two metals on one substrate": "an error of 0.44 eV, against a bar of 0.40 and 0.38 for predicting no change", "work of separation": "an error in a change of 1.04 J/m², against a bar of 0.45 and 0.54 for predicting no change"}}, "known_limit": "Against measurements of liquid metals on crystals with a gap, this method's works of separation did worse than predicting no change. They are those of ideal, clean faces, and can be many times the measured ones, above all on diamond, SiC and nitrides. Our DFT code often warns that a k-mesh, which is shifted off Γ, lacks the crystal's symmetry. For 107 bulk crystals with that warning, the HSE06 gaps were within 0.1 eV of VASP's. Its effect on the slabs is untested.", "warnings": ["Nothing tests how far the two crystals would react in time, or whether this interface could be grown. Other faces, endings or oxygen contents can give very different values."], "caution": "Some of these results are doubtful; see the notes after them.", "substrate": {"formula": "KrF2", "space_group": "I4/mmm", "lattice_lengths_A": [4.014, 4.014, 6.481], "face": "(101)", "cells_in_the_ending": 1, "outer_planes_before_relaxing": "F, Kr at 1.0 Å, F at 2.0 Å", "on_the_relaxed_bare_face": "each element's outermost atom lies at a depth of 0.0 Å for F and 1.0 Å for Kr", "hse06_gap_eV": 4.64, "r2scan_rvv10_gap_without_spin_orbit_coupling_eV": 3.28, "spin_orbit_coupling_included": true, "bare_ionisation_energy_eV": 9.97, "bare_electron_affinity_eV": 5.33}, "film": {"formula": "Ni2B", "space_group": "I4/mcm", "lattice_lengths_A": [4.922, 4.922, 4.195], "face": "(101)", "cells_in_the_ending": 1, "outer_planes_before_relaxing": "NiB, Ni at 0.5 Å, NiB at 1.7 Å, Ni at 2.1 Å", "on_the_relaxed_bare_face": "each element's outermost atom lies at a depth of 0.0 Å for Ni and 0.3 Å for B", "note": "The lattice lengths are the unstrained crystal's, and the bare levels the strained film's.", "bare_work_function_eV": 5.01}, "fit": "4 cells of Ni₂B(101) on 4 of KrF₂(101), with [1-1-1] along [010], in 61.2 Å² and 156 atoms; the film is strained by −0.8% and −3.1% in the plane and +2.5% along its normal", "values": {"electron_barrier_eV": 0.53, "hole_barrier_eV": 4.11, "work_of_separation_J_per_m2": 3.15, "shortest_distance_across_A": 1.92, "interface_dipole_eV": -0.85}, "standard_errors": {"electron_barrier_eV": 0.2, "hole_barrier_eV": 0.2, "interface_dipole_eV": 0.2}, "definitions": {"electron_barrier_eV": "The substrate's conduction edge less the Fermi level.", "hole_barrier_eV": "The Fermi level less the substrate's valence edge.", "work_of_separation_J_per_m2": "The energy to part the interface into two relaxed slabs, with the film still strained.", "shortest_distance_across_A": "The shortest distance between an atom of the substrate and one of the film.", "interface_dipole_eV": "How far joining raises the film's levels against the substrate's, from where a common vacuum level puts them.", "standard_errors": "Rough allowances for tied endings, a field in a slab, charge in r²SCAN's bands or a semimetal's gap on the k-mesh. They aren't statistical, and leave out the method's own error."}, "search": ["the learned potential PET-MAD, with D3's dispersion, relaxed 32 placings, and has a work of separation of 3.25 J/m² for this one", "KrF₂ ends, before relaxing and in one cell of its face, in F, Kr at 1.0 Å, F at 2.0 Å", "Ni₂B ends, before relaxing and in one cell of its face, in NiB, Ni at 0.5 Å, NiB at 1.7 Å, Ni at 2.1 Å"], "other_endings": [], "bonding": "shortest distance across 1.92 Å (Ni–F, the film's atom first); contacts within 1.17 times their covalent radii and 0.7 Å of both atoms' shortest: Ni–F 13.1 per nm² at 1.92–1.97 Å, Ni–Kr 3.3 per nm² at 2.55–2.57 Å", "structure": {"cell_A": [[4.014, 0.0, 0.0], [0.0, 15.247, 0.0], [0.0, 0.0, 46.08]], "symbols": "F Kr F F Kr F F Kr F F Kr F F Kr F F Kr F F Kr F F Kr F F Kr F F Kr F F Kr F F Kr F F Kr F F Kr F F Kr F F Kr F F Kr F F Kr F F Kr F F Kr F F Kr F F Kr F F Kr F F Kr F Ni B Ni Ni B Ni Ni B Ni Ni B Ni Ni B Ni Ni B Ni Ni B Ni Ni B Ni Ni B Ni Ni B Ni Ni B Ni Ni B Ni Ni B Ni Ni B Ni Ni B Ni Ni B Ni Ni B Ni Ni B Ni Ni B Ni Ni B Ni Ni B Ni Ni B Ni Ni B Ni Ni B Ni Ni B Ni Ni B Ni Ni B Ni Ni B Ni", "substrate_atoms": 72, "positions_from_the_learned_potential_A": [[1.99, 9.67, 6.53], [1.99, 8.13, 7.65], [4.0, 10.4, 8.77], [4.01, 8.2, 10.31], [2.0, 10.49, 11.46], [2.01, 8.98, 12.62], [4.01, 10.54, 14.01], [4.01, 8.91, 15.02], [2.01, 11.09, 16.03], [2.01, 8.84, 17.42], [4.01, 11.02, 18.43], [0.0, 9.39, 19.44], [2.01, 10.95, 20.83], [2.05, 9.42, 21.96], [2.1, 7.88, 23.1], [2.97, 9.16, 25.85], [0.13, 7.69, 25.49], [1.09, 9.07, 28.2], [4.0, 13.48, 6.53], [4.0, 11.95, 7.65], [1.99, 14.21, 8.77], [2.0, 12.01, 10.31], [4.01, 14.3, 11.46], [-0.0, 12.79, 12.62], [2.01, 14.35, 14.01], [2.01, 12.72, 15.02], [-0.0, 14.9, 16.03], [4.01, 12.65, 17.42], [2.01, 14.83, 18.43], [2.01, 13.2, 19.44], [4.01, 14.76, 20.83], [0.01, 13.23, 21.97], [0.04, 11.71, 23.13], [2.89, 13.93, 25.32], [1.0, 11.71, 26.73], [2.48, 13.96, 28.12], [1.99, 2.05, 6.53], [1.99, 0.51, 7.65], [4.0, 2.77, 8.77], [4.01, 0.58, 10.31], [2.0, 2.87, 11.46], [2.01, 1.35, 12.62], [4.01, 2.91, 14.01], [4.01, 1.28, 15.02], [2.01, 3.47, 16.03], [2.01, 1.21, 17.42], [4.01, 3.4, 18.43], [0.0, 1.77, 19.44], [2.01, 3.33, 20.83], [2.02, 1.77, 21.92], [2.03, 0.19, 23.02], [1.15, 1.74, 25.34], [0.01, 0.2, 25.37], [1.32, 1.39, 28.08], [4.0, 5.86, 6.53], [4.0, 4.32, 7.65], [1.99, 6.59, 8.77], [2.0, 4.39, 10.31], [4.01, 6.68, 11.46], [0.0, 5.16, 12.62], [2.01, 6.72, 14.01], [2.01, 5.1, 15.02], [0.0, 7.28, 16.03], [4.01, 5.03, 17.42], [2.01, 7.21, 18.43], [2.01, 5.58, 19.44], [4.01, 7.14, 20.83], [0.01, 5.61, 21.98], [0.02, 4.09, 23.14], [1.28, 6.21, 25.16], [3.09, 3.88, 26.8], [0.41, 6.26, 28.19], [1.58, 2.82, 39.55], [1.56, 0.77, 39.3], [3.59, 1.23, 39.17], [2.5, 14.7, 38.03], [0.47, 15.24, 37.79], [1.48, 1.74, 37.45], [3.46, 1.2, 36.37], [0.44, 2.97, 36.12], [1.44, 14.91, 35.87], [1.37, 1.69, 34.74], [3.37, 2.19, 34.49], [3.36, 0.15, 34.23], [1.33, 14.85, 33.12], [2.33, 1.39, 32.88], [0.33, 1.88, 32.6], [3.22, 0.09, 31.53], [1.23, 0.61, 31.18], [2.32, 2.32, 30.93], [0.29, 1.78, 29.69], [0.18, 15.01, 29.88], [2.23, 0.25, 29.29], [2.59, 6.63, 39.55], [2.57, 4.58, 39.3], [0.58, 5.04, 39.17], [3.51, 3.27, 38.03], [1.48, 3.8, 37.79], [2.49, 5.55, 37.45], [0.45, 5.01, 36.37], [1.45, 6.79, 36.12], [2.44, 3.47, 35.87], [2.37, 5.5, 34.74], [0.36, 6.0, 34.49], [0.35, 3.96, 34.23], [2.34, 3.42, 33.1], [3.35, 5.19, 32.88], [1.33, 5.68, 32.61], [0.26, 3.89, 31.48], [2.26, 4.41, 31.14], [3.3, 6.15, 31.01], [1.29, 5.61, 29.76], [1.26, 3.6, 29.75], [3.25, 4.07, 29.35], [3.59, 10.44, 39.55], [3.57, 8.4, 39.3], [1.58, 8.85, 39.17], [0.49, 7.08, 38.03], [2.48, 7.61, 37.79], [3.49, 9.36, 37.45], [1.45, 8.82, 36.37], [2.45, 10.6, 36.12], [3.45, 7.28, 35.87], [3.38, 9.31, 34.74], [1.36, 9.82, 34.49], [1.36, 7.77, 34.23], [3.34, 7.24, 33.14], [0.32, 9.01, 32.86], [2.31, 9.52, 32.62], [1.24, 7.72, 31.53], [3.24, 8.25, 31.2], [0.21, 9.96, 30.93], [2.23, 9.41, 29.69], [2.29, 7.37, 29.88], [0.13, 7.84, 29.33], [0.58, 14.25, 39.55], [0.56, 12.21, 39.3], [2.59, 12.66, 39.17], [1.5, 10.89, 38.03], [3.48, 11.43, 37.79], [0.48, 13.18, 37.45], [2.45, 12.63, 36.37], [3.45, 14.41, 36.12], [0.44, 11.1, 35.87], [0.37, 13.13, 34.74], [2.36, 13.63, 34.49], [2.36, 11.59, 34.23], [0.33, 11.05, 33.09], [1.33, 12.81, 32.88], [3.32, 13.29, 32.61], [2.21, 11.53, 31.45], [0.19, 12.03, 31.1], [1.24, 13.78, 30.98], [3.24, 13.22, 29.71], [3.2, 11.19, 29.7], [1.18, 11.68, 29.32]], "relaxed_positions_A": [[1.99, 9.67, 6.53], [1.99, 8.13, 7.65], [4.0, 10.4, 8.77], [4.01, 8.2, 10.31], [2.0, 10.49, 11.46], [2.01, 8.98, 12.62], [4.01, 10.54, 14.01], [4.01, 8.91, 15.02], [2.01, 11.09, 16.03], [2.01, 8.84, 17.42], [4.01, 11.02, 18.43], [0.0, 9.39, 19.44], [2.01, 10.95, 20.83], [2.03, 9.35, 21.84], [2.0, 7.72, 22.82], [2.96, 9.16, 25.3], [0.07, 7.64, 25.12], [1.03, 8.99, 27.67], [4.0, 13.48, 6.53], [4.0, 11.95, 7.65], [1.99, 14.21, 8.77], [2.0, 12.01, 10.31], [4.01, 14.3, 11.46], [0.0, 12.79, 12.62], [2.01, 14.35, 14.01], [2.01, 12.72, 15.02], [0.0, 14.9, 16.03], [4.01, 12.65, 17.42], [2.01, 14.83, 18.43], [2.01, 13.2, 19.44], [4.01, 14.76, 20.83], [0.0, 13.15, 21.86], [0.01, 11.56, 22.9], [2.94, 13.82, 24.89], [0.98, 11.68, 26.25], [2.53, 13.95, 27.58], [1.99, 2.05, 6.53], [1.99, 0.51, 7.65], [4.0, 2.77, 8.77], [4.01, 0.58, 10.31], [2.0, 2.87, 11.46], [2.01, 1.35, 12.62], [4.01, 2.91, 14.01], [4.01, 1.28, 15.02], [2.01, 3.47, 16.03], [2.01, 1.21, 17.42], [4.01, 3.4, 18.43], [0.0, 1.77, 19.44], [2.01, 3.33, 20.83], [1.99, 1.7, 21.81], [2.0, 0.06, 22.75], [1.1, 1.69, 24.88], [-0.0, 0.14, 24.97], [1.2, 1.3, 27.56], [4.0, 5.86, 6.53], [4.0, 4.32, 7.65], [1.99, 6.59, 8.77], [2.0, 4.39, 10.31], [4.01, 6.68, 11.46], [0.0, 5.16, 12.62], [2.01, 6.72, 14.01], [2.01, 5.1, 15.02], [0.0, 7.28, 16.03], [4.01, 5.03, 17.42], [2.01, 7.21, 18.43], [2.01, 5.58, 19.44], [4.01, 7.14, 20.83], [-0.01, 5.52, 21.87], [-0.02, 3.94, 22.91], [1.2, 6.12, 24.91], [3.01, 3.77, 26.31], [0.38, 6.22, 27.65], [1.5, 2.73, 39.07], [1.48, 0.68, 38.82], [3.5, 1.14, 38.68], [2.42, 14.62, 37.54], [0.39, 15.15, 37.31], [1.4, 1.65, 36.97], [3.37, 1.11, 35.89], [0.36, 2.88, 35.64], [1.35, 14.82, 35.39], [1.29, 1.6, 34.26], [3.28, 2.1, 34.01], [3.28, 0.06, 33.75], [1.25, 14.77, 32.64], [2.25, 1.3, 32.39], [0.24, 1.79, 32.11], [3.15, -0.0, 31.03], [1.17, 0.53, 30.71], [2.24, 2.26, 30.45], [0.21, 1.68, 29.22], [0.13, 14.93, 29.4], [2.11, 0.15, 28.82], [2.5, 6.54, 39.07], [2.48, 4.5, 38.82], [0.49, 4.95, 38.68], [3.42, 3.18, 37.54], [1.39, 3.71, 37.31], [2.4, 5.46, 36.97], [0.36, 4.92, 35.89], [1.36, 6.7, 35.64], [2.36, 3.38, 35.39], [2.29, 5.41, 34.26], [0.27, 5.92, 34.01], [0.27, 3.87, 33.75], [2.25, 3.33, 32.61], [3.26, 5.11, 32.41], [1.24, 5.59, 32.13], [0.17, 3.81, 31.0], [2.17, 4.32, 30.66], [3.22, 6.07, 30.52], [1.22, 5.54, 29.23], [1.16, 3.52, 29.29], [3.15, 3.98, 28.85], [3.51, 10.35, 39.07], [3.49, 8.31, 38.82], [1.5, 8.76, 38.68], [0.41, 6.99, 37.54], [2.4, 7.52, 37.31], [3.41, 9.27, 36.97], [1.37, 8.73, 35.89], [2.37, 10.51, 35.64], [3.36, 7.2, 35.39], [3.29, 9.22, 34.26], [1.27, 9.73, 34.01], [1.27, 7.68, 33.75], [3.26, 7.15, 32.65], [0.23, 8.93, 32.38], [2.22, 9.43, 32.12], [1.16, 7.63, 31.01], [3.17, 8.15, 30.73], [0.13, 9.88, 30.45], [2.14, 9.33, 29.2], [2.24, 7.3, 29.38], [0.05, 7.77, 28.83], [0.5, 14.16, 39.07], [0.48, 12.12, 38.82], [2.5, 12.57, 38.68], [1.41, 10.8, 37.54], [3.4, 11.34, 37.31], [0.4, 13.09, 36.97], [2.37, 12.54, 35.89], [3.37, 14.32, 35.64], [0.35, 11.01, 35.39], [0.28, 13.04, 34.26], [2.28, 13.54, 34.01], [2.28, 11.5, 33.75], [0.24, 10.96, 32.61], [1.25, 12.73, 32.41], [3.24, 13.2, 32.11], [2.12, 11.44, 30.97], [0.11, 11.94, 30.62], [1.17, 13.68, 30.5], [3.17, 13.15, 29.21], [3.11, 11.12, 29.22], [1.08, 11.6, 28.82]], "largest_force_eV_per_A": 0.172}, "notes_on_the_results": {"warnings": ["The Fermi level has reached r²SCAN's own conduction band, whose carriers hold it back, so the barriers are less sure. The edges are read just behind the relaxed atoms.", "The joined cell has rearranged, moving an atom of F in KrF₂ by 2.0 Å, and another search could end elsewhere.", "The crystals have begun to react or mix, and the values include that. These atoms have lost at least half of their shortest bonds to their own crystal, and are bonded to the other: 4 F of KrF₂ (from Kr to Ni) and 2 Kr of KrF₂ (from F to Ni).", "KrF₂ relaxed to a volume 8% under that of the measured structure from which it started."]}, "run_times": ["structure search with the learned potential PET-MAD and D3 (156 atoms): 671 s on 16 vCPUs (AMD EPYC).", "r²SCAN+rVV10 potentials and edges of a bulk crystal in our DFT code (3 atoms): 4 s on 16 vCPUs (AMD EPYC).", "HSE06 band edges of a bulk crystal in our DFT code (3 atoms): 5 s on 16 vCPUs (AMD EPYC).", "r²SCAN+rVV10 relaxation of a slab in our DFT code, 3 runs (72 to 156 atoms): 111 to 2,730 s each on 16 vCPUs (Intel Xeon).", "r²SCAN+rVV10 single point of a slab in our DFT code, 3 runs (72 to 156 atoms): 54 to 385 s each on 16 vCPUs (Intel Xeon)."]}